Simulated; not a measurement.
{"formula": "BaAu9Bi2", "space_group": "R-3m", "property": "electric field gradients and quadrupole couplings", "method": {"name": "r²SCAN", "program": "dft", "known_error": "These runs use's own PAW data, which differ from the ground state's."}, "notes": ["Spin–orbit coupling is left out, which can move the gradients at and beside Au and Bi. In our tests it moved some heavy elements' by next to nothing, and Bi's in Bi₂Se₃ by over half."], "structure": {"cell": {"a": 5.725, "c": 27.717}, "sites": [["Ba", "3a", 0, 0, 0], ["Au", "3b", 0, 0, 0.5], ["Au", "6c", 0, 0, 0.3335], ["Au", "18h", 0.1652, 0.8348, 0.2497], ["Bi", "6c", 0, 0, 0.1496]], "relaxed_in": "r²SCAN", "starting_structure": "a calculated one from the Alexandria database"}, "values": {"sites": {"Ba": {"Vzz_1e21_V_per_m2": 5.09, "asymmetry": 0.0, "isotope": "137Ba", "quadrupole_coupling_size_MHz": 29.1, "highest_NQR_line_MHz": 14.5}, "Au1": {"Vzz_1e21_V_per_m2": -20.5, "asymmetry": 0.0, "isotope": "197Au", "quadrupole_coupling_size_MHz": 271, "highest_NQR_line_MHz": 135}, "Au2": {"Vzz_1e21_V_per_m2": -32.6, "asymmetry": 0.0, "isotope": "197Au", "quadrupole_coupling_size_MHz": 431, "highest_NQR_line_MHz": 216}, "Au3": {"Vzz_1e21_V_per_m2": -19.5, "asymmetry": 0.75, "isotope": "197Au", "quadrupole_coupling_size_MHz": 258, "highest_NQR_line_MHz": 141}, "Bi": {"Vzz_1e21_V_per_m2": -17.3, "asymmetry": 0.0, "Vzz_axis": "along c", "isotope": "209Bi", "quadrupole_coupling_size_MHz": 176, "highest_NQR_line_MHz": 29.4}}}, "ground_state": {"method": "r²SCAN", "program": "dft", "energy_above_hull_meV_per_atom": 11, "magnetic_order": "none"}, "notes_on_the_results": {"notes": ["The gradients are for atoms at rest. Vzz is the tensor's principal value of largest size. A coupling is the size of eQVzz/h, for the isotope's tabulated quadrupole moment Q (Stone, IAEA, INDC(NDS)-0833, 2021, and for Bi arXiv:2503.19488). A site's number counts its element's sites in the structure's order.", "By Löwdin's projections in the DFT code, Bi's p orbital along the axis of Vzz holds 1.17 electrons, and the two across it 1.05 each on average. These counts move charge from anions to cations, so they compare only between sites with like neighbours, and to about 0.03 electron. In our tests an imbalance of under 0.2 electron followed the gradient poorly.", "The gradient at Au1, Au2 and Au3 is less sure than the known error says. Those of linear gold(I) were 11 to 38% too small, and those of square-planar gold(III) up to 1.9 mm/s off, most of all where the measured one is near zero.", "At Ba, Au1, Au2 and Au3, a coarser mesh of k-points may change the gradient by up to a quarter, or by 0.04 × 10²¹ V/m² where it is small."]}, "run_times": {"this_property": ["r²SCAN single point with electric field gradients (12 atoms, 864 k-points): 68 s on 4 vCPUs (Intel Xeon).", "r²SCAN single point with electric field gradients on a coarser k-mesh as a check (12 atoms, 392 k-points): 94 s on 4 vCPUs (Intel Xeon).", "r²SCAN single point (12 atoms, 392 k-points): 41 s on 4 vCPUs (AMD EPYC).", "Together these used 14 vCPU-minutes."]}}